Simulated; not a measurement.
{"formula": "Mg3Pt12Sn", "space_group": "P4/mmm", "property": "optical response and colour of a metal", "method": {"name": "r²SCAN", "program": "dft", "known_error": "In our tests on 21 metals, its reflectance near 633 nm missed the measured one by 4 percentage points in the median, but by 19 to 28 in copper, TiN and AuAl₂, and in an earlier test by 38 in VN."}, "notes": ["The spectrum is that of independent particles, without local fields or spin–orbit coupling. The free electrons' damping isn't calculated, but taken as 0.1 eV. The transitions between bands are smeared by 0.1 eV, and their lifetimes, which would smooth peaks and dips, are left out.", "A reflectance is a flat surface's at normal incidence, and the colour is that of its mirror reflection in daylight. They and ε are means over polarisations. The film is free-standing and has that mean ε, and the sunlight is AM1.5G. The sphere is far smaller than the wavelength, and a value for a range is a mean over photon energy. The dip is the lowest clear local minimum from 390 to 750 nm, and its place is only rough.", "The lowest plasmon is taken as the first energy at which ε₁ rises through zero with an ε₂ under 2, or under 5 if that zero is sharp. The strongest peak of energy loss can lie far higher. Over 8 eV ε₁ often grazes zero, so the plasmon can be many eV wide, and another zero could have counted. Its energy hasn't been tested against measurement."], "values": {"unscreened_plasma_energy_of_free_electrons_eV": 4.39, "least_unscreened_plasma_energy_over_polarisations_eV": 3.47, "polarisation_of_plasmon_and_onset": "across c", "lowest_plasmon_eV": 19.59, "interband_onset_eV": null, "reflectance_percent": {"450 nm": 64, "550 nm": 64, "633 nm": 65, "650 nm": 64}, "permittivity_at_633_nm": {"ε1": -4.9, "ε2": 36}, "dip_in_reflectance": {"wavelength_nm": 740, "reflectance_percent": 60}, "interband_ε2": {"0.5 eV": 67, "0.75 eV": 49, "1 eV": 36, "1.25 eV": 31, "1.5 eV": 32, "2 eV": 34, "3 eV": 13, "5 eV": 6.3}, "plasmonic_quality_−ε1/ε2_at_633_nm": 0.14, "colour_CIELAB": {"L*": 84, "a*": 0, "b*": 0, "C*": 1}, "sunlight_absorbed_by_an_opaque_piece_percent": 35, "daylight_through_a_10_nm_film_percent": 15, "width_of_hyperbolic_range_eV": 0.0, "absorption_of_a_small_sphere_in_water_um2_per_um3": {"400 to 700 nm": 12, "700 to 1350 nm": 4.2}, "mean_interband_ε2_from_800_to_2500_nm": 41}, "structure": {"cell": {"a": 3.949, "c": 15.837}, "sites": [["Mg", "1a", 0, 0, 0], ["Mg", "2g", 0, 0, 0.2463], ["Pt", "1c", 0.5, 0.5, 0], ["Pt", "1d", 0.5, 0.5, 0.5], ["Pt", "2h", 0.5, 0.5, 0.2469], ["Pt", "4i", 0, 0.5, 0.1233], ["Pt", "4i", 0, 0.5, 0.3697], ["Sn", "1b", 0, 0, 0.5]], "relaxed_in": "r²SCAN", "starting_structure": "a calculated one from the Alexandria database"}, "ground_state": {"method": "r²SCAN", "program": "dft", "energy_above_hull_meV_per_atom": 2, "magnetic_order": "none"}, "notes_on_the_results": {"notes": ["The free electrons' plasma energy is 4.39 eV (4.8 across c and 3.5 along c). The plasmon is given for light polarised across c, where the crystal conducts best. That polarisation's ε₁ first rises through zero at 1.27 eV, but with an ε₂ of 30 that is too damped to count as a plasmon. The lowest zero that is sharp, or has little loss, is the plasmon at 19.59 eV.", "For light polarised across c, the ε₂ of the transitions between bands is already over 1 at 0.3 eV, the lowest energy that is looked at, so no onset is given. A clear window, in which it stays under 1 just above the plasmon, is looked for only where the plasmon lies under 5 eV.", "The absorption of a small sphere of it in water has no strong, clear peak between 0.5 and 5 eV, but rises to 80 μm² per μm³ by 5 eV. The sphere's plasmon needs ε₁ near −3.5 and a small ε₂.", "From 1.28 eV to 1.71 eV, ε₁ is negative for one polarisation and positive for another, and that is the widest of several such stretches. But to count as hyperbolic it has to be larger in size than ε₂ in both, and no such range is 0.05 eV wide. Within that stretch it comes nearest at 1.49 eV, where ε is 2.2 + 32i across c and −2.3 + 32i along c."]}, "run_times": {"this_property": ["r²SCAN single point with independent-particle optics (16 atoms, 256 k-points, 128-point k-mesh for the optics, 268 bands, k·p interpolation between the k-points): 8.0 min on 4 vCPUs (Intel Xeon)."]}}